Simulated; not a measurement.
{"formula": "Bi2SiO5", "space_group": "Cmc2_1", "property": "thermal expansion", "method": {"name": "the quasi-harmonic approximation to first order (Grüneisen's relation), by finite displacements in r²SCAN", "program": "The DFT code for the forces and stresses, with our own scripts for the phonons and their sums", "known_error": "In our test of r²SCAN on 31 insulators without moments, mostly simple and all bonded in three dimensions, the mean coefficient near 300 K was typically 9% from the measured one, and nine in ten were within 20%, while the seven whose axes were compared, all uniaxial, were typically 1 × 10⁻⁶/K off along an axis and 4 at worst, which a crystal that expands more may exceed."}, "notes": ["The phonons are frozen waves at 6 special wavevectors, in supercells of up to 64 atoms, with the crystal pulled and pushed by up to 0.8%.", "The modes and the stiffness are kept as at 0 K, so above 300 K a real crystal's coefficient usually rises further than these do.", "The full quasi-harmonic approximation, which lets the crystal soften as it swells, tends to overshoot in insulators. Here the full approximation takes each frequency as a straight line in the strain. In our test on seven cubic crystals, a fifth to a third of its rise over the first-order value came from that simplification.", "The listed modes are at the volume of 0 K, and their Grüneisen parameters are for pressure from all sides. A single mode's is less sure than a group's, above all at a low frequency.", "Left out are defects, melting and other changes of phase, and any anharmonicity beyond the modes' shift with strain.", "A mean coefficient is over the directions, and at one temperature unless a range is named. The bulk moduli are Reuss's bound. Those at 0 and 300 K are the static lattice's at those temperatures' volumes, so they have only the softening that comes from swelling. The modes are grouped by frequency, and their Grüneisen parameters are weighted by heat capacity. Those, the thermal pressures and any compliances are at the volume of 0 K with zero-point motion, and the mean coefficient is the thermal pressure over three times the modulus there.", "Wavevectors q are in the reciprocal axes of the conventional cell.", "The vibrations are calculated without spin–orbit coupling, which can shift them with such heavy atoms.", "The remaining notes are on the crystal's structure and ground state.", "With spin–orbit coupling a gap in r²SCAN is usually too narrow, so it needn't be nearer the real one than the gap without."], "caution": "Some of these results are doubtful; see the notes after them.", "structure": {"cell": {"a": 15.236, "b": 5.49, "c": 5.34}, "sites": [["Bi", "8b", 0.1654, 0.2186, 0], ["Si", "4a", 0, 0.3223, 0.4382], ["O", "4a", 0, 0.4777, 0.7036], ["O", "8b", 0.0909, 0.1741, 0.4179], ["O", "8b", 0.2512, 0.4864, 0.2248]], "relaxed_in": "r²SCAN", "starting_structure": "a calculated one from the Materials Project"}, "values": {"mean_linear_expansion_at_300_K_1e-6_per_K": 5.9, "expansion_by_axis_at_300_K_1e-6_per_K": {"a": 9.2, "b": 7.6, "c": 0.9}, "thermal_pressure_by_axis_at_300_K_MPa_per_K": {"a": 1.6, "b": 1.7, "c": 0.55}, "compliances_at_0_K_per_TPa": {"S11": 10.0, "S22": 8.72, "S33": 6.31, "S12": -4.04, "S13": -0.75, "S23": -0.78}, "mean_linear_expansion_by_temperature_1e-6_per_K": {"100 K": 3.6, "200 K": 5.1, "300 K": 5.9, "400 K": 6.4, "500 K": 6.7, "700 K": 7.1, "1000 K": 7.3, "1300 K": 7.4}, "mean_linear_expansion_from_300_to_1000_K_1e-6_per_K": 6.9, "fully_quasi_harmonic_expansion_at_300_K_1e-6_per_K": 6.3, "mean_gruneisen_parameter_at_300_K": 0.57, "mean_frequency_by_third_of_the_modes_cm-1": {"lowest": 101, "middle": 313, "highest": 683}, "gruneisen_parameter_by_third_of_the_modes": {"lowest": 0.8, "middle": 0.5, "highest": 0.3}, "part_of_mean_expansion_by_third_of_the_modes_1e-6_per_K": {"lowest": 3.5, "middle": 1.8, "highest": 0.7}, "thermal_pressure_at_300_K_MPa_per_K": 1.3, "zero_point_swelling_percent_of_volume": 0.52, "volume_at_300_K_Å3_per_atom": 14.08, "density_at_300_K_g_per_cm3": 7.75, "static_bulk_modulus_GPa": 75, "bulk_modulus_at_0_K_GPa": 72, "bulk_modulus_at_300_K_GPa": 70, "heat_capacity_at_constant_pressure_at_300_K_J_per_K_mol_atoms": 18.9, "specific_heat_at_300_K_J_per_g_K": 0.288, "calculated_wavevectors": [{"at": "q = (1/2, 0, 0)", "percent_of_zone": 12.5, "modes_as_cm-1_and_gruneisen_parameter": [[22, 5.6], [23, -2.4], [42, 2.2], [59, 0.1], [67, 3.5], [72, 1.4], [84, -0.3], [91, 0.0], [98, 0.6], [110, 0.4], [127, -0.2], [129, -0.2], [133, -1.5], [142, 1.6], [146, 1.9], [165, 0.1], [165, 1.4], [185, -1.02], [199, 1.47], [219, 0.35], [260, 0.78], [274, -1.05], [274, 1.51], [293, -0.15], [297, 0.77], [316, 1.2], [350, 0.01], [355, 0.3], [377, -0.23], [382, -0.49], [399, 0.65], [437, -0.18], [437, 0.01], [441, 0.05], [462, 0.77], [477, 1.03], [496, 0.43], [539, 0.3], [564, 0.78], [572, 0.31], [587, 0.02], [675, 0.2], [856, 0.69], [926, 0.66], [946, 0.61], [959, 0.76], [1028, 0.63], [1072, 0.58]]}, {"at": "q = (0, 1/2, 0)", "percent_of_zone": 12.5, "modes_as_cm-1_and_gruneisen_parameter": [[36, -1.6], [54, 2.3], [59, 0.3], [62, -0.2], [84, 2.0], [86, 1.2], [90, 0.4], [97, 1.1], [110, -1.0], [111, 0.4], [124, -0.3], [125, 0.4], [130, 2.5], [135, -1.1], [143, 2.2], [149, 1.3], [159, -0.9], [169, -1.2], [185, 0.2], [245, -0.04], [250, 0.25], [279, 0.47], [291, 0.88], [306, -0.42], [334, 1.34], [340, 1.65], [366, 1.17], [369, 0.65], [401, 0.51], [402, 0.68], [407, 0.56], [448, -0.28], [452, -0.21], [453, -0.21], [465, 0.2], [482, -0.34], [485, 0.82], [504, 0.13], [522, 0.39], [576, 0.38], [579, 0.52], [672, 0.21], [874, 0.64], [930, 0.73], [949, 0.59], [958, 0.74], [981, 0.7], [1044, 0.63]]}, {"at": "q = (1/2, 0, 1/4)", "percent_of_zone": 25.0, "modes_as_cm-1_and_gruneisen_parameter": [[39, 3.2], [40, 0.3], [52, 2.9], [58, 0.9], [78, 0.7], [84, 1.9], [93, 2.3], [99, 0.0], [108, -0.3], [115, 0.7], [129, -0.2], [134, 0.2], [139, 0.7], [140, 0.3], [160, 0.3], [162, 1.0], [176, 0.22], [181, -0.42], [190, 0.2], [228, 1.32], [264, 1.3], [286, 0.24], [287, 0.91], [304, -0.81], [319, 1.3], [321, 0.98], [352, 0.05], [371, 0.43], [385, 0.02], [417, 0.27], [428, 0.16], [433, -0.09], [435, 0.6], [440, 0.2], [466, 0.91], [475, 0.22], [500, 0.3], [536, 0.07], [550, 0.72], [562, 0.21], [581, 0.11], [655, 0.25], [865, 0.68], [904, 0.66], [961, 0.75], [987, 0.63], [1011, 0.63], [1029, 0.61]]}, {"at": "q = (0, 1/2, 1/4)", "percent_of_zone": 25.0, "modes_as_cm-1_and_gruneisen_parameter": [[40, 1.2], [49, 2.1], [61, 0.9], [62, 1.7], [76, 0.8], [86, -0.4], [86, 0.6], [97, 0.7], [109, -0.9], [119, -0.3], [121, 0.1], [127, 1.6], [144, 0.2], [151, 0.7], [154, 1.5], [159, 0.1], [171, -0.13], [184, -0.61], [187, 0.29], [269, -0.1], [273, 0.38], [281, 1.02], [320, 1.46], [325, 1.06], [332, 1.03], [336, 0.39], [366, 1.17], [369, 1.42], [406, 0.6], [415, 0.48], [428, 0.34], [434, -0.12], [442, -0.17], [457, -0.02], [461, 0.12], [477, 0.4], [491, 0.02], [495, -0.11], [537, 0.46], [563, 0.43], [573, 0.26], [654, 0.26], [881, 0.64], [905, 0.71], [959, 0.73], [975, 0.7], [986, 0.59], [1034, 0.61]]}, {"at": "q = (1/2, 0, 1/2)", "percent_of_zone": 12.5, "modes_as_cm-1_and_gruneisen_parameter": [[42, 1.9], [42, 1.9], [61, 2.8], [61, 2.8], [87, 0.1], [87, 0.1], [98, 0.7], [98, 0.7], [116, -0.8], [116, -0.8], [126, 1.4], [126, 1.4], [150, 0.3], [150, 0.3], [157, 0.8], [157, 0.8], [173, -0.3], [173, -0.3], [242, 1.35], [242, 1.35], [270, 0.47], [270, 0.47], [296, 0.55], [296, 0.55], [326, -0.05], [326, -0.05], [377, 1.65], [377, 1.65], [408, 0.09], [408, 0.09], [432, 0.2], [432, 0.2], [451, 0.15], [451, 0.15], [458, 0.27], [458, 0.27], [517, 0.51], [517, 0.51], [543, 0.02], [543, 0.02], [614, 0.27], [614, 0.27], [883, 0.67], [883, 0.67], [970, 0.73], [970, 0.73], [1023, 0.58], [1023, 0.58]]}, {"at": "q = (0, 1/2, 1/2)", "percent_of_zone": 12.5, "modes_as_cm-1_and_gruneisen_parameter": [[47, 2.4], [47, 2.4], [50, 2.2], [50, 2.2], [79, 0.4], [79, 0.4], [85, 0.0], [85, 0.0], [118, -0.2], [118, -0.2], [123, -0.1], [123, -0.1], [156, 0.0], [156, 0.0], [166, 0.1], [166, 0.1], [169, 1.1], [169, 1.1], [269, 0.26], [269, 0.26], [298, 0.59], [298, 0.59], [298, 1.17], [298, 1.17], [364, 1.6], [364, 1.6], [366, 1.09], [366, 1.09], [415, -0.26], [415, -0.26], [425, 0.31], [425, 0.31], [448, 0.21], [448, 0.21], [470, 0.42], [470, 0.42], [512, 0.11], [512, 0.11], [523, 0.14], [523, 0.14], [613, 0.29], [613, 0.29], [891, 0.68], [891, 0.68], [964, 0.72], [964, 0.72], [1017, 0.58], [1017, 0.58]]}]}, "measured": ["Measured on Bi2SiO5 (monoclinic ferroelectric, Cc): bulk modulus 69 GPa (300 K, high-pressure synchrotron powder XRD)."], "ground_state": {"method": "r²SCAN", "program": "dft", "energy_above_hull_meV_per_atom": 11, "magnetic_order": "none"}, "notes_on_the_results": {"notes": ["As a check, a set that samples the zone more coarsely (4 special wavevectors, in supercells of up to 32 atoms) gives a mean coefficient of 6.0 × 10⁻⁶/K and a mean Grüneisen parameter of 0.58, both at 300 K. Along an axis the two sets' coefficients differ by up to 0.9 × 10⁻⁶/K. Both sets were chosen from the lattice alone, since none of the learned potentials could guide the choice.", "In the coarser set of wavevectors, the Grüneisen parameters of the groups of modes differ by up to 0.02, and their mean frequencies by up to 1%.", "Modes with a negative Grüneisen parameter cancel 14% of what the rest adds to the mean coefficient. In the coarser set that share is 23%.", "In DFT the crystal has no imaginary mode at the wavevectors that were calculated for these numbers, at the volume that it has at rest. But in the learned potentials PET-OMAD, PET-MAD and PET-OMat, which relax the structure in place of DFT, the crystal has imaginary modes of 34i, 41i and 35i cm⁻¹ at rest or under a slight strain. None of the distortions that DFT tried, which a separate search in learned potentials chose and which were frozen in with nothing relaxed, lowers its energy by as much as 0.3 meV per atom. If it has a very soft mode after all, so few wavevectors miss what that adds.", "A separate calculation of its harmonic spectrum, by frozen waves, found no imaginary mode at its own wavevectors.", "The remaining notes are on the crystal's structure and ground state.", "Without spin–orbit coupling, a wide gap in r²SCAN of an oxide of Bi is typically within about 10% of the measured edge of absorption."]}, "run_times": {"this_property": ["The learned potential PET-OMAD, relaxation, and quasi-harmonic phonons in supercells (16-atom unit cell): 3.1 min on 4 vCPUs (Intel Xeon).", "The learned potential PET-MAD, relaxation, and quasi-harmonic phonons in supercells (16-atom unit cell): 4.5 min on 4 vCPUs (Intel Xeon).", "The learned potential PET-OMat, relaxation, and quasi-harmonic phonons in supercells (16-atom unit cell): 3.3 min on 4 vCPUs (Intel Xeon).", "The learned potential PET-MAD, search for soft phonons and shears in small supercells, with nothing relaxed (16-atom unit cell, 6 irreducible q-points): 54 s on 4 vCPUs (Intel Xeon).", "The learned potential PET-OMat, search for soft phonons and shears in small supercells, with nothing relaxed (16-atom unit cell, 6 irreducible q-points): 31 s on 4 vCPUs (AMD EPYC).", "r²SCAN single point, 6 runs: from 7 s (16 atoms, 200 k-points) to 54 s (32 atoms, 96 k-points) on 16 vCPUs, summing to 2.2 min.", "r²SCAN single point, 1051 runs: from 11 s (16 atoms, 200 k-points) to 98 s (64 atoms, 3×3×3 k-mesh) on 16 vCPUs (AMD EPYC), summing to 12 h.", "r²SCAN single point, 40 runs (16 atoms, 120 k-points): from 15 s to 26 s on 4 vCPUs (AMD EPYC), summing to 13 min.", "Together these used 194 vCPU-hours."]}}